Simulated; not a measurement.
{"formula": "K2S", "space_group": "P6_3/mmc", "property": "band gap under pressure", "method": {"name": "r²SCAN+rVV10, from cells of slightly less and more volume with the shape and atoms relaxed, at 0 K", "program": "dft", "known_error": "In our tests of r²SCAN on nine mostly stiff crystals without moments, the gap's dE/d ln V was on average 1.0 eV from the measured one and its dE/dP 7 meV per GPa, though a soft crystal's error per GPa can be many times that."}, "notes": ["The remaining notes are on the crystal's structure and ground state.", "A real form can lie above another if it is made at high pressure or temperature. DFT can also misrank two forms, as r²SCAN puts rutile above anatase, and hcp Co above bcc.", "The gap in r²SCAN+rVV10 is typically 20 to 30% too narrow, by our tests."], "values": {"gap_slope_with_pressure_meV_per_GPa": 173, "gap_slope_with_log_volume_eV": -3.84, "least_direct_gap_slope_with_log_volume_eV": -3.84, "hydrostatic_bulk_modulus_GPa": 22.2}, "structure": {"cell": {"a": 5.24, "c": 6.962}, "sites": [["K", "2a", 0, 0, 0], ["K", "2c", "1/3", "2/3", 0.25], ["S", "2d", "1/3", "2/3", 0.75]], "relaxed_in": "r²SCAN+rVV10", "starting_structure": "a calculated one from the Materials Project"}, "ground_state": {"method": "r²SCAN+rVV10", "program": "dft", "energy_above_hull_meV_per_atom": 41, "band_gap_eV": 2.84, "magnetic_order": "none"}, "notes_on_the_results": {"notes": ["With 2% less and more volume (steps of 0.02 in ln V), and the shape and atoms relaxed, the pressure changes by +0.47 and −0.42 GPa, which is a bulk modulus of 22.2 GPa. Each 1% of volume changes a by 0.20% and c by 0.60%.", "The r²SCAN+rVV10 gap changes by +77 meV when squeezed and by −76 meV when stretched, so dE/d ln V is −3.84 eV and dE/dP is 173.2 meV per GPa.", "The gap stays direct, so the least direct gap has nearly the same slope.", "The remaining notes are on the crystal's structure and ground state.", "The crystal lies 41 meV per atom above another structure of this formula, a measured one (COD 1011375) in space group Fm-3m."]}, "run_times": {"this_property": ["r²SCAN+rVV10 relaxation in a fixed cell, 5 runs (6 atoms, 294 k-points, 1 step): 4 to 5 s each on 4 vCPUs (AMD EPYC), summing to 21 s.", "r²SCAN+rVV10 single point with band energies, 3 runs (6 atoms, 100 k-points): from 3 s (bands at 33 k-points) to 3 s (bands at 21 k-points) on 4 vCPUs (AMD EPYC), summing to 9 s.", "Together these used 2.0 vCPU-minutes."]}}